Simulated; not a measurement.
{"formula": "Tc", "space_group": "P6_3/mmc", "property": "surface energy and work function", "of": {"face": "(1 0 -1 1)", "termination": "Tc, with Tc at 0.35 Å beneath it as cut"}, "method": {"name": "r²SCAN on a slab", "program": "dft", "known_error": "In our r²SCAN tests, work functions were 0.2 eV too low on average and up to 0.7 (37 faces of 16 crystals), and five elements' mean surface energies within 21% of measurement; compounds' are untested."}, "notes": ["The surface stress is rough: in our test on one face of a metal, it went from 0.8 to 1.9 N/m with the mesh and the thickness.", "The cut breaks 51.4 Tc–Tc (2.70 to 2.74 Å) bonds per nm², for the two new faces together.", "The slab is bare and stoichiometric. A learned potential (PET-OMat) chose its cut and starting positions, from which r²SCAN relaxed it. A reconstruction may have been missed, and no other thickness was tried."], "values": {"surface_energy_J_per_m2": 2.98, "work_function_eV": 4.71, "tensile_surface_stress_averaged_over_directions_N_per_m": 4.8, "outer_atoms_move_out_from_slab_middle_A": {"Tc": -0.09}}, "measured": ["Measured on Tc (P63/mmc): work function 4.88 eV (polycrystal).", "Measured on Tc (P63/mmc): work function 4.58 eV (polycrystal)."], "structure": {"cell": {"a": 2.736, "c": 4.38}, "sites": [["Tc", "2c", "1/3", "2/3", 0.25]], "relaxed_in": "r²SCAN", "starting_structure": "a measured one from the Crystallography Open Database", "slab": {"atoms": 14, "thickness_A": 14.6, "surface_cell": {"a": 2.74, "b": 5.16, "gamma": 74.6}}}, "ground_state": {"method": "r²SCAN", "program": "dft", "energy_above_hull_meV_per_atom": 0, "magnetic_order": "none"}, "run_times": {"this_property": ["The learned potential PET-OMat, first guess at the structure, which DFT may not use (2 atoms): 7 s on 4 vCPUs (AMD EPYC).", "The learned potential PET-OMat, screening and relaxations of candidate slabs, 3 runs (at most 112 atoms): from 21 s (1 face) to 61 s (12 faces) on 16 vCPUs, summing to 1.7 min.", "r²SCAN relaxation in a fixed cell (8 atoms, 196 k-points, cell with vacuum, 4 steps): 24 s on 4 vCPUs (AMD EPYC).", "r²SCAN relaxation in a fixed cell, 2 runs (14 atoms, cell with vacuum): 32 s (126 k-points, 5 steps) and 39 s (98 k-points, 7 steps) on 16 vCPUs (Intel Xeon).", "r²SCAN single point, 4 runs: from 10 s (2 atoms, 6,000 k-points) to 65 s (2 atoms, 7,040 k-points) on 4 vCPUs (Intel Xeon), summing to 2.2 min.", "r²SCAN single point, 2 runs (14 atoms, cell with vacuum): 13 s (260 k-points) and 31 s (220 k-points) on 16 vCPUs.", "Together these used 69 vCPU-minutes.", "These runs were for 3 cuts of its faces together."]}}